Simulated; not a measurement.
{"formula": "CuGeO3", "space_group": "Pmma", "property": "relaxed structure and formation energy", "method": {"name": "r²SCAN", "program": "dft", "known_error": "On layered and molecular crystals in our tests, it missed measured formation enthalpies by 0.09 eV per atom on average, and without dispersion forces made volumes 4% too large. Its competing phases and elements may have used any of our builds. Put on one zero, their energies agreed within 0.13 meV per atom in nine of ten, but about one magnetic run in fifty ended in another state."}, "notes": ["The hull is built from a list of measured and predicted phases of these elements, in the same method. Most of those were relaxed by a learned potential and then loosely by DFT, which in a few left the potential's cell as it was.", "In our tests the cohesive energies of 22 transition metals missed by 0.4 eV per atom on average, and a compound carries its elements' errors in proportion.", "A label such as O1 counts that element's sites, in the structure's order.", "The formation energy is relative to fcc Cu, diamond Ge and O₂ molecules.", "Its gap is called direct or indirect in the zone of the magnetic cell, which is twice as large as the crystal's primitive cell and folds its bands.", "r²SCAN can choose the wrong magnetic order, or give one to a crystal that really has none."], "caution": "Some of these results are doubtful; see the notes after them.", "values": {"formation_energy_eV_per_atom": -1.363, "energy_above_hull_meV_per_atom": 36, "cohesive_energy_eV_per_atom": 4.62, "band_gap_eV": 1.72, "gap_is_direct": false, "least_direct_gap_eV": 1.98, "density_g_per_cm3": 5.03, "volume_Å3_per_atom": 12.15, "magnetic_order": "antiferromagnetic", "kind_of_order_is_decided_in_this_method": true, "net_moment_μB_per_formula_unit": 0.0, "dimensions_of_bonding": 2, "is_polar": false, "nearest_neighbours_Å": {"Ge–O": 1.75, "Cu–O": 1.93}, "neighbours": {"Cu": "6 O (4 at 1.93 and 2 at 2.79 Å) [CuO₄ square, angles 80 to 100°]", "Ge": "4 O (2 at 1.75 and 2 at 1.78 Å) [GeO₄ tetrahedron]", "O1": "2 Ge at 1.78 Å (112° apart) and 2 Cu at 2.79 Å", "O2": "1 Ge at 1.75 Å and 2 Cu at 1.93 Å"}, "shortest_distances_of_other_pairs_Å": {"Cu–Cu": 2.95, "Ge–Ge": 2.95, "Cu–Ge": 3.29}, "lowest_mixture_of_other_formulas": [{"formula": "GeO2", "space_group": "P4_2/mnm", "share_of_atoms": 0.6, "formation_energy_eV_per_atom": -1.818, "structure_is_from": "the Materials Project"}, {"formula": "CuO", "space_group": "C2/c", "share_of_atoms": 0.4, "formation_energy_eV_per_atom": -0.771, "structure_is_from": "the Materials Project"}], "energy_above_that_mixture_meV_per_atom": 36}, "measured": ["Measured at an unlisted temperature: a = 8.470 Å, b = 2.941 Å and c = 4.810 Å (Monatshefte für Chemie 98, 1352, 1967; COD 1539510). The relaxed volume is 1.4% larger. In the measured cell, the relaxed fractional coordinates put every atom within 0.03 Å of its measured place.", "The measured optical gap is about 3.5 eV, at an unstated temperature, from the absorption edge, taken here to be of the form with space group Pmma (quoted by Otto, arXiv:1705.00526, 2017).", "Measurements find no magnetic order, by magnetic susceptibility, on a single crystal (with a spin-Peierls singlet ground state; Chen et al., Nature Communications, 2021).", "The measured pressure of the first change of structure is about 6 GPa, to a phase believed to be monoclinic, by Raman scattering, on a single crystal (van Loosdrecht et al., arXiv:cond-mat/9612167, 1996).", "The measured melting point is 1446 K (quoted by Denisov et al., 2013).", "The measured highest Raman-active phonon that isn't an LO mode is 880 cm⁻¹, at room temperature, by Raman spectroscopy, on a powder (Meibohm et al., arXiv:0903.3901, 2009).", "The measured elastic constant C₃₃ is 74 GPa, by ultrasound (quoted by Werner et al., arXiv:cond-mat/9810038, 1998). In this crystal's measurements the axes have been renamed where needed, so that they should be the calculated cell's. The papers may name them otherwise.", "Measured: band gap 3.5 eV (orthorhombic chain germanate, optical absorption).", "Measured on Cu6Ge6O18 (dehydrated dioptase type, R-3): band gap 3.47 eV (powder, 300 K, UV-VIS reflectance).", "Measured: density 5.11 g/cm³.", "Measured: volume 11.98 Å³/atom (diffraction).", "Measured: volume 11.95 Å³/atom (diffraction)."], "structure": {"cell": {"a": 8.505, "b": 2.949, "c": 4.845}, "sites": [["Cu", "2a", 0, 0, 0], ["Ge", "2f", 0.25, 0.5, 0.4207], ["O", "2e", 0.25, 0, 0.6258], ["O", "4j", 0.0818, 0.5, 0.2136]], "relaxed_in": "r²SCAN", "before_relaxation": {"source": "a calculated one from the Open Quantum Materials Database", "space_group": "P2_1/c", "cell": {"a": 4.948, "b": 7.14, "c": 6.083, "beta": 90.6}, "sites": [["Cu", "4e", 0, 0, 0.2492], ["Ge", "4e", 0.4608, 0.2442, 0.5004], ["O", "4e", 0.2288, 0.0646, 0], ["O", "4e", 0.2341, 0.0503, 0.5002], ["O", "4e", 0.3504, 0.7498, 0.2481]]}}, "notes_on_the_results": {"notes": ["DFT reaches this structure both by itself and after a learned potential has taken the relaxation's first steps. No distortion of lower symmetry was looked for, except any that an order of spins or orbitals brings, so the crystal may be unstable against one.", "The crystal's relaxation began in space group P2_1/c with 20 atoms in the primitive cell, and ended within 0.03 Å of the higher symmetry of space group Pmma.", "Through its 6 O, Cu shares edges with 2 Cu, and corners with 2 Cu (Cu–O–Cu 99°) and 8 Ge. Through its 4 O, Ge shares corners with 8 Cu and 2 Ge (Ge–O–Ge 112°).", "The strongest bonds, judged by their lengths, form layers, and the shortest contact between those is Cu–O at 2.79 Å.", "Another structure of this formula, one from the Materials Project in space group P2_1/c, lies 44 meV per atom above the crystal.", "Without a U, the gap in r²SCAN of a compound with moments on an open d shell can be several times too narrow."]}, "run_times": {"relaxation_and_ground_state": ["The learned potential PET-MAD, first guess at the structure, which DFT may not use (20 atoms): 21 s on 4 vCPUs (AMD EPYC).", "r²SCAN single point, 15 runs: from 5 s (20 atoms, 36 k-points, light settings) to 30 s (40 atoms, 18 k-points, spin-polarised, light settings) on 4 vCPUs, summing to 3.4 min.", "r²SCAN single point, 18 runs (spin-polarised, light settings): from 5 s (40 atoms, 24 k-points) to 33 s (20 atoms, 144 k-points) on 16 vCPUs, summing to 4.0 min.", "r²SCAN relaxation, 6 runs (20 atoms, spin-polarised): from 6 s (36 k-points, 2 steps) to 48 s (72 k-points, 9 steps) on 16 vCPUs, summing to 2.2 min.", "r²SCAN single point with band energies, 4 runs (20 atoms, 180 k-points, spin-polarised): from 8 s (bands at 17 k-points) to 41 s (bands at 69 k-points) on 16 vCPUs, summing to 90 s.", "Together these used 2.3 vCPU-hours."]}}